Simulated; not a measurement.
{"formula": "NbC", "space_group": "Fm-3m", "property": "relaxed structure and ground state", "method": {"name": "LDA", "program": "dft", "in_general": "The crystal is relaxed with density functional theory in a plane-wave PAW code, using LDA, the local density approximation, with spin. DFT starts from a learned potential's guess (PET-MAD or PET-OMat) where that lies near the starting structure, and from the starting structure too where the guess goes far. A few collinear magnetic orders are tried wherever a moment survives, and the relaxation keeps the starting symmetry unless such an order lowers it. All this is at 0 K, for perfectly ordered crystals, without zero-point energy, spin–orbit coupling, a Hubbard U or long-range dispersion forces.", "caveats": ["Its PAW files were made for PBE, and in tests two programs' LDA formation energies typically differed by 0.01 eV per atom, and by 0.02 in oxides."]}, "structure": {"cell": {"a": 4.427}, "sites": [["Nb", "4a", 0, 0, 0], ["C", "4b", 0.5, 0.5, 0.5]], "relaxed_in": "LDA", "starting_structure": "a measured one from the Crystallography Open Database", "before_relaxation": {"space_group": "Fm-3m", "cell": {"a": 4.469}, "sites": [["Nb", "4a", 0, 0, 0], ["C", "4b", 0.5, 0.5, 0.5]]}}, "values": {"volume_Å3_per_atom": 10.84, "density_g_per_cm3": 8.03, "formation_energy_eV_per_atom": -0.628, "band_gap_eV": 0.0, "magnetic_order": "none"}, "measured": ["Measured at an unlisted temperature: a = 4.469 Å (Wyckoff, Crystal Structures, volume 1, 1963; COD 9008682). The relaxed volume is 2.8% smaller."], "notes_on_the_results": {"notes": ["Relaxed NbC: space group Fm-3m, 2 atoms in the primitive cell, 10.84 Å³ per atom, 8.03 g/cm³", "Neighbours: Nb has 6 C at 2.21 Å and 12 Nb at 3.13 Å [NbC₆ octahedron]. C has 6 Nb at 2.21 Å.", "Formation energy: −0.628 eV per atom, from bcc Nb (space group Im-3m) and graphite (space group P6_3/mmc).", "Magnetism: no moments. No lower state came from starting with parallel spins.", "Band gap (LDA): none, so it is a metal. The density of states at the Fermi level, averaged over about 0.1 eV, is 0.35 per eV per atom."]}, "run_times": {"this_calculation": ["LDA single point, 4 runs (2 atoms): from 1 s (14×14×14 k-mesh, light settings) to 6 s (14×14×14 k-mesh, spin-polarised, light settings) on 4 vCPUs, summing to 14 s.", "LDA relaxation, 2 runs (2 atoms, 4 steps): 11 s (16×16×16 k-mesh) and 11 s (21×21×21 k-mesh) on 4 vCPUs (Intel Xeon).", "LDA single point with band energies (2 atoms, 2,000 k-points, bands at 298 k-points): 5 s on 4 vCPUs (Intel Xeon).", "Together these used 2.7 vCPU-minutes."]}}